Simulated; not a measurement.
{"formula": "K8Na3Tl13", "space_group": "R-3m", "property": "relaxed structure and formation energy", "method": {"name": "r²SCAN", "program": "our DFT code", "known_error": "On alloys and other crystals with few anions or none in our tests, it missed measured formation enthalpies by 0.05 eV per atom and volumes by 1.5% on average. Its competing phases and elements may have used any of our builds. Put on one zero, their energies agreed within 0.13 meV per atom in nine of ten, but about one magnetic run in fifty ended in another state."}, "notes": ["A learned potential took the relaxation's first steps, and DFT finished it. No distortion of lower symmetry was looked for, except any that an order of spins or orbitals brings, so the crystal may be unstable against one.", "The hull is built from a list of measured and predicted phases of these elements, in the same method. Most of those were relaxed by a learned potential and then loosely by DFT, which in a few left the potential's cell as it was.", "Without spin–orbit coupling, which lowers free atoms of Tl, Pb, Bi and Po, the cohesive energy is too high.", "The states at the Fermi level are averaged over about 0.1 eV.", "A label such as K1 counts that element's sites, in the structure's order.", "The formation energy is relative to bcc K, bcc Na and hcp Tl.", "Our list of phases has no other structure of this formula, so none was compared."], "structure": {"cell": {"a": 11.127, "c": 23.388}, "sites": [["K", "6c", 0, 0, 0.2398], ["K", "18h", 0.1334, 0.8666, 0.4143], ["Na", "9d", 0.5, 0, 0.5], ["Tl", "3a", 0, 0, 0], ["Tl", "18h", 0.1085, 0.8915, 0.1057], ["Tl", "18h", 0.165, 0.835, 0.6905]], "relaxed_in": "r²SCAN", "before_relaxation": {"source": "a calculated one from the Materials Cloud three-dimensional crystals database, as copied in the data set Massive Atomic Diversity", "space_group": "R-3m", "cell": {"a": 11.007, "c": 23.197}, "sites": [["K", "6c", 0, 0, 0.2414], ["K", "18h", 0.1319, 0.8681, 0.4151], ["Na", "9d", 0.5, 0, 0.5], ["Tl", "3a", 0, 0, 0], ["Tl", "18h", 0.1083, 0.8917, 0.1063], ["Tl", "18h", 0.1652, 0.8348, 0.6905]]}}, "values": {"formation_energy_eV_per_atom": -0.195, "energy_above_hull_meV_per_atom": 0, "cohesive_energy_eV_per_atom": 1.74, "band_gap_eV": 0.0, "states_at_fermi_level_per_eV_per_atom": 0.2, "unenhanced_sommerfeld_coefficient_mJ_per_K2_per_mol_of_atoms": 0.47, "density_g_per_cm3": 6.04, "volume_Å3_per_atom": 34.83, "magnetic_order": "none", "formation_energy_with_spin_orbit_eV_per_atom": -0.239, "band_gap_with_spin_orbit_eV": 0.0, "states_at_fermi_level_with_spin_orbit_per_eV_per_atom": null, "dimensions_of_bonding": 3, "is_polar": false, "nearest_neighbours_Å": {"Na–Tl": 3.16, "Tl–Tl": 3.24, "K–Tl": 3.57}, "neighbours": {"K1": "6 Tl (3 at 3.57 and 3 at 3.77 Å), 3 Na at 3.64 Å and 3 K at 3.86 Å", "K2": "7 Tl (2 at 3.81, 4 at 3.82 and 1 at 3.86 Å), 7 K at 3.86 to 4.82 Å and 2 Na at 4.10 Å", "Na": "6 Tl (4 at 3.16 and 2 at 3.34 Å) and 6 K (2 at 3.64 and 4 at 4.10 Å) [icosahedron]", "Tl1": "12 Tl (6 at 3.24 and 6 at 3.29 Å) [icosahedron]", "Tl2": "2 Na at 3.16 Å, 6 Tl (2 at 3.24, 2 at 3.43 and 2 at 3.62 Å) and 4 K (1 at 3.77, 2 at 3.82 and 1 at 3.86 Å) [icosahedron]", "Tl3": "6 Tl (1 at 3.24, 1 at 3.29 and 4 at 3.43 Å), 1 Na at 3.34 Å and 5 K (1 at 3.57, 2 at 3.81 and 2 at 3.82 Å) [icosahedron]"}, "lowest_mixture_of_other_formulas": [{"formula": "K8Tl11", "space_group": "R-3c", "share_of_atoms": 0.663, "formation_energy_eV_per_atom": -0.195, "structure_is_from": "the Materials Project"}, {"formula": "K2Na5Tl6", "space_group": "Pm-3", "share_of_atoms": 0.315, "formation_energy_eV_per_atom": -0.192, "structure_is_by_analogy": true}, {"formula": "K6Na4Tl13", "space_group": "Im-3", "share_of_atoms": 0.022, "formation_energy_eV_per_atom": -0.185, "structure_is_from": "the Materials Project"}], "energy_above_that_mixture_meV_per_atom": -2}, "measured": ["Measured: band gap 0 eV (metallic, no gap)."], "notes_on_the_results": {"notes": ["The values with spin–orbit coupling rest on a further run, with no atom moved. All the others leave it out. In our tests on six compounds, our DFT code and VASP differed by 0.01 eV per atom on average in the coupling's effect on the formation energy. The states vary steeply with energy near the Fermi level, so their average can be far from the density at that level itself.", "No moments survive from a start with parallel spins."]}, "run_times": {"relaxation_and_ground_state": ["The learned potential PET-MAD, first guess at the structure, which DFT may not use (24 atoms): 14 s on 4 vCPUs (AMD EPYC).", "Our DFT code, r²SCAN single point, 2 runs (24 atoms): 20 s (50 k-points, light settings) and 51 s (16 k-points, spin-polarised) on 4 vCPUs (AMD EPYC).", "Our DFT code, r²SCAN single point, 2 runs (24 atoms): 11 s (50 k-points, spin-polarised, light settings) and 14 s (5×5×5 k-mesh) on 16 vCPUs (AMD EPYC).", "Our DFT code, r²SCAN relaxation (24 atoms, 4×4×4 k-mesh, 4 steps): 21 s on 16 vCPUs (AMD EPYC).", "Our DFT code, r²SCAN single point with band energies (24 atoms, 4×4×4 k-mesh, bands at 50 k-points): 25 s on 16 vCPUs (AMD EPYC).", "Our DFT code, r²SCAN single point with density of states (24 atoms, 3×3×3 k-mesh, 6×6×6 k-mesh for the density of states): 14 s on 16 vCPUs (AMD EPYC).", "Our DFT code, r²SCAN+SOC single point with density of states (24 atoms, 3×3×3 k-mesh, 6×6×6 k-mesh for the density of states): 45 s on 16 vCPUs (AMD EPYC).", "Together these used 40 vCPU-minutes."]}}